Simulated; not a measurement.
{"formula": "InSe", "space_group": "P-6m2", "property": "Seebeck coefficient against doping and temperature", "of": {"carriers": "holes"}, "method": {"name": "Boltzmann equation at a constant relaxation time, on HSE06's bands with spin–orbit coupling, as our own script fitted them to its levels and r²SCAN's", "program": "The DFT code and BoltzTraP2 26.3.1", "known_error": "In our tests on 16 doped crystals with gaps under 1 eV in r²SCAN, it missed 66 measured coefficients by 20 μV/K in the median, and nine in ten by under 70. Our checks add no k-points between the lines that a note describes, so a value can occasionally be off by several times what they show, above all where many bands cross near an edge, as in a supercell."}, "notes": ["Each mass is that of one parabolic band with as many holes and the same conductivity or Seebeck coefficient.", "The values without an axis are for grains of all orientations side by side.", "While one sign of carrier conducts, the coefficient depends on how the relaxation time changes with energy, and not on its length. The second set of values has scattering in proportion to the density of states, which in doped crystals missed measurements by more, nearly always falling short, and sometimes had the wrong sign.", "The highest power factor is sought among the dopings of 10¹⁷ to 10²¹ per cm³ that give the coefficient the carriers' own sign, and leave the Fermi level within 0.5 eV of the gap.", "Doping only moves the Fermi level in the static crystal's bands, which is crude at 10²¹ per cm³. Phonon drag and polarons are left out, and whether the crystal can be so doped or so heated isn't calculated."], "caution": "The crystal's structure or ground state is in some doubt; see the notes after the results.", "structure": {"cell": {"a": 4.019, "c": 16.836}, "sites": [["In", "2g", 0, 0, 0.0827], ["In", "2h", "1/3", "2/3", 0.4173], ["Se", "2g", 0, 0, 0.342], ["Se", "2i", "2/3", "1/3", 0.158]], "relaxed_in": "r²SCAN+rVV10", "starting_structure": "a calculated one from the Materials Project"}, "values": {"net_doping_per_cm3": [1e+18, 1e+19, 1e+20, 1e+21], "seebeck_coefficient_microvolt_per_K": {"300 K": [418, 227, 78, 24], "600 K": [512, 316, 140, null], "900 K": [567, 371, 185, 54]}, "seebeck_coefficient_with_scattering_by_density_of_states_microvolt_per_K": {"300 K": [367, 178, 44, null], "600 K": [457, 262, 94, null], "900 K": [502, 315, 134, 16]}, "seebeck_coefficient_by_axis_microvolt_per_K": {"a": {"300 K": [436, 245, 95, 25], "600 K": [540, 344, 166, 51], "900 K": [598, 404, 216, 74]}, "c": {"300 K": [415, 224, 74, null], "600 K": [506, 310, 133, null], "900 K": [559, 362, 176, null]}}, "conductivity_over_relaxation_time_1e18_per_ohm_m_s": {"300 K": [0.091, 0.88, 7.2, 46], "600 K": [0.077, 0.75, 6.7, 44], "900 K": [0.068, 0.67, 6.2, 42]}, "conductivity_over_relaxation_time_by_axis_1e18_per_ohm_m_s": {"a": {"300 K": [0.02, 0.2, 2.0, 22], "600 K": [0.02, 0.2, 2.0, 22], "900 K": [0.02, 0.2, 2.1, 21]}, "c": {"300 K": [0.23, 2.2, 18, 95], "600 K": [0.19, 1.9, 16, 90], "900 K": [0.16, 1.6, 14, 85]}}, "undoped_seebeck_coefficient_microvolt_per_K": {"600 K": -412, "900 K": -288}, "undoped_seebeck_coefficient_with_scattering_by_density_of_states_microvolt_per_K": {"600 K": -919, "900 K": -625}, "undoped_seebeck_coefficient_by_axis_microvolt_per_K": {"a": {"600 K": -824, "900 K": -560}, "c": {"600 K": -24, "900 K": -14}}, "undoped_conductivity_over_relaxation_time_1e18_per_ohm_m_s": {"600 K": 5.4e-05, "900 K": 0.0037}, "undoped_conductivity_over_relaxation_time_by_axis_1e18_per_ohm_m_s": {"a": {"600 K": 3.9e-05, "900 K": 0.0028}, "c": {"600 K": 8.4e-05, "900 K": 0.0055}}, "undoped_carriers_of_each_sign_per_cm3": {"600 K": 200000000000000.0, "900 K": 1.5e+16}, "fermi_level_below_the_valence_band_top_eV": {"300 K": [-0.06, 0.0, 0.12, 0.48], "600 K": [-0.18, -0.06, 0.1, 0.47], "900 K": [-0.33, -0.15, 0.06, 0.46]}, "conductivity_mass_in_electron_masses": {"300 K": [0.31, 0.32, 0.39, 0.61], "600 K": [0.37, 0.37, 0.42, 0.63], "900 K": [0.42, 0.42, 0.45, 0.66]}, "seebeck_mass_in_electron_masses": {"300 K": [0.56, 0.56, 0.58, null], "600 K": [0.58, 0.58, 0.6, null], "900 K": [0.59, 0.59, 0.6, 0.61]}, "highest_power_factor_over_relaxation_time_1e10_W_per_m_K2_s": {"300 K": 5.3, "600 K": null, "900 K": 22}, "doping_at_that_power_factor_per_cm3": {"300 K": 3e+19, "600 K": null, "900 K": 2e+20}, "seebeck_coefficient_at_that_power_factor_microvolt_per_K": {"300 K": 147, "600 K": null, "900 K": 152}, "gap_of_these_bands_eV": 1.13}, "ground_state": {"method": "r²SCAN+rVV10", "program": "dft", "energy_above_hull_meV_per_atom": 0, "magnetic_order": "none"}, "notes_on_the_results": {"notes": ["The bands are r²SCAN's, corrected by a fit to HSE06's own levels at 35 k-points. Near the edges the fit misses a point that is left out of it by about 3 meV, on average.", "The bands have a gap of 1.13 eV, against a gap of 0.81 eV in r²SCAN with spin–orbit coupling.", "The sums count the calculated bands' states within 1.2 eV of the band edges, with BoltzTraP2's limit on the Fermi function's argument (fd._FD_XMAX) set to 60. For the second set, our script finds the mean squared velocity at each energy in bins of 0.005 meV, on up to eight randomly shifted k-meshes.", "BoltzTraP2 interpolated the bands from 119 k-points that symmetry leaves distinct, and misses further points near the edges by about 1 meV. The crystal's lattice planes lie up to 16.8 Å apart, so each k-point near a band edge was put on a line of 12 across the zone, at right angles to those planes. As a check, the sums were repeated with lines of half as many, and with a Fourier series that is smoother from one line to the next, each time with other random shifts. That changes the given tables of Seebeck coefficients and conductivities by 5% or less, with a coefficient's size taken as at least 86 μV/K and at most 500. Any that it changes by over 5%, or doesn't give, is null, as is an axis's coefficient wherever its conductivity is. So is any mass or power factor that rests on one, or itself changes by over 10%, or whose best doping isn't settled.", "The undoped values hang on the gap, and the coefficient above all on the assumption that electrons and holes have the same relaxation time. At 600 and 900 K they hold only for a perfect crystal, since a real one's defects can outnumber so few carriers. At 300 K so few carriers cross the gap that they aren't given.", "The remaining notes are on the crystal's structure and ground state.", "At its size, the gap in r²SCAN+rVV10 is typically 20 to 40% too narrow, by our tests, and can be under half the real one."]}, "run_times": {"this_property": ["r²SCAN single point, 2 runs (8 atoms): 5 s (72 k-points) and 11 s (243 k-points) on 4 vCPUs (AMD EPYC).", "r²SCAN single point with band energies, 2 runs (8 atoms, 128 k-points): 10 s (bands at 3 k-points) and 23 s (bands at 78 k-points) on 4 vCPUs (AMD EPYC).", "r²SCAN+SOC single point with band energies, 4 runs (8 atoms, 98 k-points): from 15 s (bands at 15 k-points) to 27 s (bands at 73 k-points) on 16 vCPUs (AMD EPYC), summing to 86 s.", "r²SCAN+SOC single point with band energies, 2 runs (8 atoms, 98 k-points): 29 s (bands at 3 k-points) and 35 s (bands at 4 k-points) on 4 vCPUs (AMD EPYC).", "Gaussian-process model of a hybrid's correction to the bands, 3 runs: 1 s each on 4 vCPUs (AMD EPYC), summing to 3 s.", "HSE06+SOC single point with band energies, 2 runs (8 atoms, 16 k-points, light settings): 3.2 min (bands at 18 k-points) and 3.4 min (bands at 13 k-points) on 16 vCPUs (AMD EPYC).", "BoltzTraP2, band interpolation and Boltzmann transport, 3 runs (8 atoms, 14 bands): from 19 s (101 irreducible k-points) to 20 s (119 irreducible k-points) on 4 vCPUs (Intel Xeon), summing to 58 s.", "Together these used 2.3 vCPU-hours."]}}